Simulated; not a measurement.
{"formula": "Ba2Pd3AuBi4", "space_group": "P-4m2", "property": "plasma frequency and Fermi velocity", "method": {"name": "r²SCAN+rVV10", "program": "The DFT code and BoltzTraP2 26.3.1", "known_error": "In our tests on 28 metals, its plasma frequencies missed the measured ones by 13% in the median and were mostly too high, most of all in the magnets Fe and FeSn, at 1.7 and 2.6 times the measured."}, "notes": ["BoltzTraP2 interpolated the bands from 495 irreducible k-points. The sums over the Fermi surface are at 300 K, without spin–orbit coupling. The plasma frequency is Drude's, unscreened. All electrons are taken to have one mean free path λ, which isn't calculated. Correlations that make electrons heavier are left out."], "structure": {"cell": {"a": 4.919, "c": 10.97}, "sites": [["Ba", "2g", 0, 0.5, 0.2408], ["Pd", "1a", 0, 0, 0], ["Pd", "2g", 0, 0.5, 0.621], ["Au", "1b", 0.5, 0.5, 0], ["Bi", "1c", 0.5, 0.5, 0.5], ["Bi", "1d", 0, 0, 0.5], ["Bi", "2g", 0, 0.5, 0.8698]], "relaxed_in": "r²SCAN+rVV10", "starting_structure": "a calculated one from the Alexandria database"}, "values": {"plasma_frequency_eV": 3.85, "rms_fermi_velocity_1e5_m_per_s": 5.84, "resistivity_times_mean_free_path_1e-16_ohm_m2": 20.4, "lowest_plasma_frequency_eV": 2.69, "highest_plasma_frequency_eV": 4.32, "resistivity_times_mean_free_path_along_best_axis_1e-16_ohm_m2": 16.7, "resistivity_times_mean_free_path_along_worst_axis_1e-16_ohm_m2": 36.8}, "ground_state": {"method": "r²SCAN+rVV10", "program": "dft", "energy_above_hull_meV_per_atom": 18, "magnetic_order": "none"}, "notes_on_the_results": {"notes": ["The plasma frequency is 4.32 eV in the ab plane and 2.69 along c, with a root mean square of 3.85. On their own k-mesh, these sums have 0.44 states per eV and atom at the Fermi level.", "The resistivity times λ is 16.7 × 10⁻¹⁶ Ω m² in the ab plane and 36.8 along c, with a harmonic mean of 20.4."]}, "run_times": {"this_property": ["r²SCAN+rVV10 single point with band energies, 7 runs (10 atoms, 192 k-points): from 12 s (bands at 40 k-points) to 49 s (bands at 320 k-points) on 16 vCPUs (AMD EPYC), summing to 3.8 min.", "BoltzTraP2, band interpolation and Boltzmann transport, 4 runs (10 atoms): from 3 s (5 bands, 40 irreducible k-points) to 6 s (6 bands, 495 irreducible k-points) on 4 vCPUs (AMD EPYC), summing to 17 s.", "Together these used 62 vCPU-minutes."]}}